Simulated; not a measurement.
{"formula": "BiMnO3", "space_group": "C2/c", "property": "relaxed structure and ground state", "method": {"name": "BLYP", "program": "dft", "in_general": "The crystal is relaxed with density functional theory in a plane-wave PAW code, using BLYP, a GGA functional, with spin. DFT starts from a learned potential's guess (PET-MAD or PET-OMat) where that lies near the starting structure, and from the starting structure too where the guess goes far. A few collinear magnetic orders are tried wherever a moment survives, and the relaxation keeps the starting symmetry unless such an order lowers it. All this is at 0 K, for perfectly ordered crystals, without zero-point energy, spin–orbit coupling, a Hubbard U or long-range dispersion forces.", "caveats": ["Spin–orbit coupling, which is left out, may narrow or close this gap. In our tests on 266 insulators with bismuth, pooled over methods from PBE and r²SCAN to hybrids and G₀W₀, it took 0.45 eV off the gap in the median, and up to 1.7."]}, "values": {"volume_Å3_per_atom": 13.54, "density_g_per_cm3": 7.65, "formation_energy_eV_per_atom": -1.44, "band_gap_eV": 0.84, "least_direct_gap_eV": 0.94, "magnetic_order": "antiferromagnetic", "net_spin_moment_μB_per_formula_unit": 0.0, "largest_atomic_spin_moment_μB": 3.14}, "structure": {"cell": {"a": 9.93, "b": 5.819, "c": 10.179, "beta": 112.92}, "sites": [["Bi", "8f", 0.141, 0.2214, 0.6186], ["Mn", "4c", 0.25, 0.25, 0], ["Mn", "4e", 0, 0.1864, 0.25], ["O", "8f", 0.1064, 0.1612, 0.0749], ["O", "8f", 0.1394, 0.4023, 0.3723], ["O", "8f", 0.1508, 0.0586, 0.8322]], "relaxed_in": "BLYP", "starting_structure": "a calculated one from the Materials Project", "before_relaxation": {"space_group": "C2/c", "cell": {"a": 9.709, "b": 5.7, "c": 10, "beta": 110.85}, "sites": [["Bi", "8f", 0.137, 0.2177, 0.6236], ["Mn", "4c", 0.25, 0.25, 0], ["Mn", "4e", 0, 0.213, 0.25], ["O", "8f", 0.096, 0.1747, 0.079], ["O", "8f", 0.1464, 0.4334, 0.3716], ["O", "8f", 0.1494, 0.0433, 0.8344]]}}, "notes_on_the_results": {"notes": ["Relaxed BiMnO₃: space group C2/c, 20 atoms in the primitive cell, 13.54 Å³ per atom, 7.65 g/cm³", "Neighbours: Bi has 6 O at 2.26 to 2.75 Å [2 more O at 3.22 to 3.27 Å]. Mn1 has 6 O (2 at 1.93, 2 at 1.95 and 2 at 2.42 Å) [MnO₆ octahedron, uneven bonds, angles 79 to 101°]. Mn2 has 6 O (2 at 1.92, 2 at 2.00 and 2 at 2.40 Å) [MnO₆ octahedron, uneven bonds, angles 78 to 98°]. O1 has 2 Mn at 1.93 and 2.40 Å and 2 Bi at 2.27 and 2.50 Å. O2 has 2 Mn at 1.92 and 2.42 Å and 2 Bi at 2.26 and 2.71 Å. O3 has 2 Mn at 1.95 and 2.00 Å (144° apart) and 2 Bi at 2.34 and 2.75 Å. The shortest Bi–Mn distance is 3.29 Å, Mn–Mn 3.76 Å and Bi–Bi 3.83 Å.", "Formation energy: −1.440 eV per atom, from rhombohedral Bi (space group R-3m), α-Mn (space group I-43m, taken as ferrimagnetic, unlike the real metal) and O₂ molecules.", "Magnetism: antiferromagnetic, with no net moment. Spins are opposed in all of the Mn1–Mn2 pairs at 3.76 Å and in half at 4.21 Å. The pairs that O bridges at over 140° are Mn–O–Mn at 3.76 Å (144°), all opposed; Mn–O–Mn at 4.21 Å (152°), half opposed; and Mn–O–Mn at 4.30 Å (162°), all parallel. The moments within atomic spheres, whose radii are about 0.4 of each atom's shortest bond and so grow with it, are Mn1 ±3.14 and ±3.03; Mn2 ±3.14; O1 ±0.06 and ±0.02; O2 ±0.06 μB.", "This is the lowest state found from 12 collinear starts. On the structure relaxed from parallel spins, rougher runs with fewer k-points give the states these energies in meV per Mn, by the share of pairs that are opposed: parallel, 0; this order (all of Mn1–Mn2 at 3.82 Å, half at 4.16 Å, none at 4.25 Å, half of Mn2–Mn2 at 5.57 Å and all at 5.62 Å), +1.9; 1/4 of Mn1–Mn2 at 3.82 Å, half at 4.16 Å, 1/4 at 4.25 Å, 3/4 of Mn2–Mn2 at 5.57 Å and half at 5.62 Å, +2.1; all of Mn1–Mn2 at 3.82 Å, all at 4.16 Å, all at 4.25 Å, none of Mn2–Mn2 at 5.57 Å and none at 5.62 Å, +31. With each relaxed and with the full k-points, this state lies 3.7 meV per Mn below parallel spins. The list leaves out further states, from +2.9 up.", "This order shifts atoms by up to 0.01 Å, which is averaged out in the structure above. Before that averaging, Mn2 has 6 O (4 at 1.92 to 2.00 and 2 at 2.39 to 2.42 Å).", "Band gap (BLYP): 0.84 eV, indirect. The least direct gap is 0.94 eV. That is in the zone of the magnetic cell, which is twice as large as the crystal's primitive cell and folds its bands. Spin–orbit coupling, which is left out, may narrow or close this gap. In our tests on 266 insulators with bismuth, pooled over methods from PBE and r²SCAN to hybrids and G₀W₀, it took 0.45 eV off the gap in the median, and up to 1.7."]}, "run_times": {"this_calculation": ["BLYP single point, 6 runs (20 atoms, spin-polarised): from 17 s to 31 s (both of those: 63 k-points, light settings) on 4 vCPUs (Intel Xeon), summing to 2.1 min.", "BLYP single point, 17 runs (spin-polarised): from 7 s (20 atoms, 63 k-points, light settings) to 79 s (40 atoms, 96 k-points) on 16 vCPUs, summing to 6.2 min.", "BLYP relaxation, 5 runs (spin-polarised): from 18 s (20 atoms, 75 k-points, 6 steps) to 69 s (40 atoms, 36 k-points, 8 steps) on 16 vCPUs, summing to 3.5 min.", "BLYP single point with band energies, 3 runs (40 atoms, 96 k-points, spin-polarised): from 37 s (bands at 15 k-points) to 1.8 min (bands at 170 k-points) on 16 vCPUs, summing to 3.6 min.", "Together these used 3.7 vCPU-hours."]}}